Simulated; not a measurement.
{"formula": "Sr3Ag2Al7", "space_group": "R-3m", "property": "surface energy and work function", "of": {"face": "(0 0 0 1)", "terminations": ["Al, with Sr at 0.64 Å beneath it as cut", "Sr, with 3 Al at 1.73 Å beneath it as cut"]}, "method": {"name": "r²SCAN on a slab", "program": "dft", "known_error": "In our r²SCAN tests, work functions were 0.2 eV too low on average and up to 0.7 (37 faces of 16 crystals), and five elements' mean surface energies within 21% of measurement; compounds' are untested."}, "notes": ["The surface stress is rough: in our test on one face of a metal, it went from 0.8 to 1.9 N/m with the mesh and the thickness.", "The cut breaks 31.3 Sr–Al (3.39 to 3.43 Å), 10.4 Al–Al (2.91 Å) and 10.4 Sr–Sr (3.57 Å) bonds per nm², for the two new faces together.", "The slab's two sides differ, so its energy and stress are their means, and any pair of numbers is in the order of the terminations.", "The slab is bare and stoichiometric. A learned potential (PET-OMat) chose its cut and starting positions, from which r²SCAN relaxed it, with its middle held. A reconstruction may have been missed, and no other thickness was tried."], "structure": {"cell": {"a": 5.764, "c": 27.346}, "sites": [["Sr", "3a", 0, 0, 0], ["Sr", "6c", 0, 0, 0.1433], ["Ag", "6c", 0, 0, 0.3359], ["Al", "3b", 0, 0, 0.5], ["Al", "18h", 0.164, 0.836, 0.2533]], "relaxed_in": "r²SCAN", "starting_structure": "a calculated one from the Alexandria database", "slab": {"atoms": 24, "thickness_A": 18.2, "surface_cell": {"a": 5.76, "b": 5.76, "gamma": 120.0}}}, "values": {"mean_surface_energy_J_per_m2": 0.84, "work_function_eV": [3.26, 1.72], "mean_tensile_surface_stress_averaged_over_directions_N_per_m": 1.5, "outer_atoms_move_out_from_slab_middle_A": [{"Al": -0.35}, {"Sr": 0.09}]}, "ground_state": {"method": "r²SCAN", "program": "dft", "energy_above_hull_meV_per_atom": 9, "magnetic_order": "none"}, "notes_on_the_results": {"notes": ["Another cut of this face gives 0.77 J/m²."]}, "run_times": {"this_property": ["The learned potential PET-OMat, first guess at the structure, which DFT may not use (12 atoms): 10 s on 4 vCPUs (AMD EPYC).", "The learned potential PET-OMat, screening and relaxations of candidate slabs, 3 runs (at most 112 atoms): from 55 s (1 face) to 4.5 min (12 faces) on 16 vCPUs (AMD EPYC), summing to 6.6 min.", "r²SCAN relaxation in a fixed cell, 5 runs (cell with vacuum): from 18 s (24 atoms, 49 k-points, 4 steps) to 3.3 min (72 atoms, 16 k-points, 5 steps) on 16 vCPUs, summing to 7.0 min.", "r²SCAN single point, 10 runs: from 9 s (12 atoms, 800 k-points) to 2.5 min (72 atoms, 30 k-points, cell with vacuum) on 16 vCPUs, summing to 10 min.", "Together these used 6.5 vCPU-hours.", "These runs were for 5 cuts of its faces together."]}}